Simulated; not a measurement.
{"formula": "MgZnSe2", "space_group": "P3m1", "property": "Pockels effect", "method": {"name": "r²SCAN perturbation theory for χ⁽²⁾, the Raman tensors and the Born charges, and r²SCAN+rVV10 finite displacements for the vibrations at Γ, in a clamped cell at 0 K and at low optical frequency", "program": "The DFT code, with our own scripts for combining those by Veithen, Gonze and Ghosez's formula", "known_error": "In our tests on ten bulk crystals with gaps over 1.5 eV in r²SCAN, a main entry was typically 16% from the measured one and 0.6 to 1.3 times it, but three or four times off against films of AlN and GaN, and other entries were rougher."}, "notes": ["r is in Voigt's notation, with x along a and z along c. Symmetry gives the entries that aren't listed, and all change sign in the inverted crystal.", "Each largest value is over all polarisations of the light and directions of the field. The field's sense, which isn't given, is the one that makes r positive, and its parts' signs follow that.", "A field E changes the refractive index n by −n³rE/2.", "The remaining notes are on the crystal's structure and ground state.", "The gap in r²SCAN+rVV10 is typically 20 to 30% too narrow, by our tests."], "caution": "The crystal's structure or ground state is in some doubt; see the notes after the results.", "structure": {"cell": {"a": 4.086, "c": 6.706}, "sites": [["Mg", "1a", 0, 0, 0], ["Zn", "1b", "1/3", "2/3", 0.4989], ["Se", "1a", 0, 0, 0.6157], ["Se", "1b", "1/3", "2/3", 0.1341]], "relaxed_in": "r²SCAN+rVV10", "starting_structure": "a calculated one from the Open Quantum Materials Database"}, "values": {"largest_r_pm_per_V": 1.75, "largest_n3r_pm_per_V": 21.2, "largest_n3r_over_the_permittivity_along_the_field_pm_per_V": 2.62, "of_the_largest_r": {"light_polarised": "at θ = 77° from z and φ = 30° from x", "field": "at θ = 70° from z and φ = 30° from x", "electrons_part_pm_per_V": 1.52, "ions_part_pm_per_V": 0.23, "clamped_permittivity_along_the_field": 8.08, "vibrations_that_give_most": [{"frequency_cm-1": 186, "part_pm_per_V": 0.1, "kinetic_energy": "52% on Zn and 48% on Se"}, {"frequency_cm-1": 299, "part_pm_per_V": 0.09, "kinetic_energy": "76% on Mg and 24% on Se"}, {"frequency_cm-1": 173, "part_pm_per_V": 0.05, "kinetic_energy": "70% on Se and 28% on Zn"}]}, "r_pm_per_V": {"r22": 1.51, "r33": 0.75, "r13": -0.67, "r51": -0.49}, "electrons_parts_pm_per_V": {"r22": 1.2, "r33": 1.07, "r13": -0.63, "r51": -0.64}, "ions_parts_pm_per_V": {"r22": 0.31, "r33": -0.31, "r13": -0.04, "r51": 0.15}, "refractive_indices_for_light_polarised": {"across c": 2.297, "along c": 2.272}}, "ground_state": {"method": "r²SCAN+rVV10", "program": "dft", "energy_above_hull_meV_per_atom": 33, "magnetic_order": "none"}, "notes_on_the_results": {"notes": ["The electrons' response keeps r²SCAN's own gap, which is about 2.3 eV on its k-mesh, though a mesh can miss the band edges. The cell is clamped, as above its acoustic resonances, so the part that a piezoelectric strain adds is left out.", "The product n³r is largest for about the same light and field as r.", "The ratio of n³r to the clamped permittivity along the field is largest for about the same light and field as r.", "The remaining notes are on the crystal's structure and ground state.", "Another structure of this formula, one from Alexandria in space group Pna2_1, lies 9 meV per atom below the crystal."]}, "run_times": {"this_property": ["r²SCAN DFPT Raman tensors and χ⁽²⁾ with their ground state (4 atoms, 144 k-points, 486-point k-mesh for the density and further k-points of its own for the field's response): 1.7 min on 16 vCPUs (AMD EPYC).", "r²SCAN+rVV10 finite-difference Γ-point phonons with their ground state (4 atoms, 196 k-points): 18 s on 16 vCPUs (AMD EPYC).", "r²SCAN DFPT permittivity and Born charges with their ground state (4 atoms, 196 k-points, further k-points of its own for the field's response): 31 s on 4 vCPUs (AMD EPYC).", "Together these used 34 vCPU-minutes."]}}